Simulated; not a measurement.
{"material": "amorphous Sm₀.₈Si₀.₂O₁.₃₇N₀.₁₅ on Ge", "family": "amorphous insulators on silicon, germanium and other cubic channels", "design": {"channel": "Ge", "host": "Sm", "guest": "Si", "share": 0.2, "nitrogen": 0.1}, "what": "one periodic stack of amorphous Sm₀.₈Si₀.₂O₁.₃₇N₀.₁₅ and Ge(001), with two interfaces", "formula": "Sm39Ge88N9O81Si10", "method": "A stack is periodic, with two abrupt interfaces on Ge(001), and has no native oxide, interlayer, hydrogen or fixed charge. The insulator has just enough extra anions to take the electrons of the faces' cut bonds. The insulator was melted and quenched between the faces by the learned potential PET-MAD, with every mass set to 25 u, under restraints that keep the channel whole, its back bonds free of anions, the anions apart and the film unpolarised. Then r²SCAN relaxed it for up to about eight steps at one k-point, with the channel's inner planes held, and lined up the two sides by the potentials at their atoms. The insulator's edges are medians over 6 cells of the glass alone, which PET-MAD quenched and r²SCAN relaxed. They are from PBE0 with 1/ε∞ of exact exchange, in one snapshot of PET-MAD's zero-point and 300 K vibrations. The channel's edges are HSE06's at r²SCAN's lattice, with the valence edge raised as spin–orbit coupling raises r²SCAN's. The code is our DFT code, but for the channel's lattice and spin–orbit shift and the glass's ε∞, which are VASP's.", "check_against_measurements": {"summary": "This method failed its check, against internal photoemission from one group on 12 channels and photoemission from seven groups on silicon. Between channels, a change in the insulator's conduction edge over the channel's valence edge was 0.68 eV off (root mean square), where 0.5 was allowed and predicting no change gives 0.70. A change of insulator was 0.69 eV off for electrons, against 0.64, and 0.87 for holes, against 0.92. Without silica, both were about twice as far off as predicting no change. Against internal photoemission, the conduction edges of insulators other than silica lay 0.5 eV too low on silicon, on average, and 0.5 eV too high on germanium. Barriers for holes were 0.7 eV too high on average, and Al₂O₃'s and HfO₂'s on silicon 0.9 to 2.3 eV too high. Nine of the alloy channels weren't compared, SiGe among them. The channel's gap, which the barrier for electrons subtracts, is unchecked, as are the density, the permittivity and the bonds.", "properties": {}}, "known_limit": "Where our DFT code holds a lanthanide's 4f shell in the core, it uses pslibrary's PAW files with an added f projector. That projector was set by agreement with VASP, so a repeat in VASP isn't wholly independent.", "caveats": ["The potential feels no long-range field, and it sets where the ions near the interface end up, and so the interface's dipole. Melting eight pairs again in r²SCAN moved their mean barriers by up to 0.7 eV, and the standard errors leave that out.", "A stack has a gap if r²SCAN gives it over 0.3 eV at its one k-point. The others are averaged in, and the mean is unsound if they are the majority.", "The learned potential treated Sm as Y. DFT has Sm with its 4f shell in the core, so the edges leave out any 4f levels.", "By our own rule, a cell is partly crystallised if its cations' strongest Bragg peak is over half a perfect crystal's. Glassy ones have 0.15 to 0.4 of it, and some lie between.", "The hybrid's gaps of these glasses can miss those of real films by about 2 eV either way. Silica's is 9.9 eV against a measured 8.9 (Afanas'ev and Stesmans, 2000)."], "this_stack": {"electron_barrier_ev": 2.629, "hole_barrier_ev": 1.563, "r2scan_gap_at_one_k_point_ev": 0.748}, "mean_of_all_stacks": {"electron_barrier_ev": 2.37, "hole_barrier_ev": 1.825, "percent_with_a_gap": 80.0}, "partly_crystallised": false, "strongest_bragg_peak_of_the_cations": 0.178, "mean_atom_of_the_channel_faces": {"bonds_to_insulator_anions": 2.0, "bonds_to_insulator_cations": 0.0, "bonds_along_the_face": 0.0, "share_with_under_four_bonds": 0.0}, "largest_force_left_ev_angstrom": 0.259, "quench_ps": 13.8, "structure_from_learned_potential": {"lattice_angstrom": [[11.361, 0.0, 0.0], [0.0, 11.361, 0.0], [0.0, 0.0, 31.504]], "sites_fractional": [["Ge", 0.9662, 0.9592, 0.4585], ["Ge", 0.2625, 0.2607, 0.4493], ["Ge", 0.0301, 0.5221, 0.4518], ["Ge", 0.2452, 0.7278, 0.4424], ["Ge", 0.526, 0.032, 0.4567], ["Ge", 0.759, 0.2187, 0.4619], ["Ge", 0.4708, 0.472, 0.4581], ["Ge", 0.7539, 0.755, 0.4546], ["Ge", 0.1259, 0.3752, 0.4052], ["Ge", 0.3833, 0.1266, 0.4064], ["Ge", 0.1181, 0.873, 0.4067], ["Ge", 0.3854, 0.6111, 0.4036], ["Ge", 0.6352, 0.3678, 0.4162], ["Ge", 0.876, 0.1119, 0.409], ["Ge", 0.6241, 0.8776, 0.4103], ["Ge", 0.8767, 0.6268, 0.4091], ["Ge", 0.9984, 0.2451, 0.363], ["Ge", 0.2504, 0.0003, 0.3625], ["Ge", 0.9973, 0.748, 0.3608], ["Ge", 0.2496, 0.4976, 0.3595], ["Ge", 0.5073, 0.256, 0.3631], ["Ge", 0.7476, 0.997, 0.3619], ["Ge", 0.5035, 0.7518, 0.3625], ["Ge", 0.7496, 0.4973, 0.3653], ["Ge", 0.125, 0.125, 0.3155], ["Ge", 0.375, 0.375, 0.3155], ["Ge", 0.125, 0.625, 0.3155], ["Ge", 0.375, 0.875, 0.3155], ["Ge", 0.625, 0.125, 0.3155], ["Ge", 0.875, 0.375, 0.3155], ["Ge", 0.625, 0.625, 0.3155], ["Ge", 0.875, 0.875, 0.3155], ["Ge", 0.0, 0.0, 0.2705], ["Ge", 0.25, 0.25, 0.2705], ["Ge", 0.0, 0.5, 0.2705], ["Ge", 0.25, 0.75, 0.2705], ["Ge", 0.5, 0.0, 0.2705], ["Ge", 0.75, 0.25, 0.2705], ["Ge", 0.5, 0.5, 0.2705], ["Ge", 0.75, 0.75, 0.2705], ["Ge", 0.125, 0.375, 0.2254], ["Ge", 0.375, 0.125, 0.2254], ["Ge", 0.125, 0.875, 0.2254], ["Ge", 0.375, 0.625, 0.2254], ["Ge", 0.625, 0.375, 0.2254], ["Ge", 0.875, 0.125, 0.2254], ["Ge", 0.625, 0.875, 0.2254], ["Ge", 0.875, 0.625, 0.2254], ["Ge", 0.0, 0.25, 0.1803], ["Ge", 0.25, 0.0, 0.1803], ["Ge", 0.0, 0.75, 0.1803], ["Ge", 0.25, 0.5, 0.1803], ["Ge", 0.5, 0.25, 0.1803], ["Ge", 0.75, 0.0, 0.1803], ["Ge", 0.5, 0.75, 0.1803], ["Ge", 0.75, 0.5, 0.1803], ["Ge", 0.125, 0.125, 0.1352], ["Ge", 0.375, 0.375, 0.1352], ["Ge", 0.125, 0.625, 0.1352], ["Ge", 0.375, 0.875, 0.1352], ["Ge", 0.625, 0.125, 0.1352], ["Ge", 0.875, 0.375, 0.1352], ["Ge", 0.625, 0.625, 0.1352], ["Ge", 0.875, 0.875, 0.1352], ["Ge", 0.9989, 0.0037, 0.0895], ["Ge", 0.2538, 0.2464, 0.0885], ["Ge", 0.9968, 0.5039, 0.0883], ["Ge", 0.2428, 0.7577, 0.0882], ["Ge", 0.5032, 0.0034, 0.0885], ["Ge", 0.7449, 0.2549, 0.0898], ["Ge", 0.4968, 0.5078, 0.0901], ["Ge", 0.7481, 0.7479, 0.0872], ["Ge", 0.1238, 0.3739, 0.0458], ["Ge", 0.3947, 0.139, 0.0408], ["Ge", 0.1257, 0.8919, 0.0406], ["Ge", 0.3704, 0.6322, 0.0445], ["Ge", 0.6341, 0.3978, 0.0459], ["Ge", 0.8726, 0.1302, 0.0465], ["Ge", 0.6256, 0.8795, 0.042], ["Ge", 0.8712, 0.623, 0.0391], ["Ge", 0.9809, 0.2677, 0.0007], ["Ge", 0.2741, 0.0102, 0.9955], ["Ge", 0.9877, 0.7673, 0.9985], ["Ge", 0.2627, 0.4836, 0.0019], ["Ge", 0.5114, 0.2905, 0.9975], ["Ge", 0.7781, 0.9857, 0.9986], ["Ge", 0.4654, 0.7831, 0.0007], ["Ge", 0.7603, 0.4875, 0.9883], ["N", 0.7146, 0.8001, 0.798], ["O", 0.2405, 0.6918, 0.8886], ["Si", 0.9107, 0.3785, 0.621], ["Sm", 0.7549, 0.6242, 0.8702], ["O", 0.5206, 0.7401, 0.9512], ["Sm", 0.584, 0.9047, 0.9135], ["Sm", 0.4546, 0.034, 0.5741], ["O", 0.6461, 0.9453, 0.5687], ["O", 0.9182, 0.1543, 0.8786], ["Sm", 0.4997, 0.8596, 0.6786], ["Sm", 0.0208, 0.2949, 0.5261], ["Sm", 0.8005, 0.2176, 0.9255], ["O", 0.8545, 0.5056, 0.6347], ["Si", 0.745, 0.866, 0.5954], ["N", 0.5042, 0.4814, 0.7364], ["Sm", 0.2725, 0.8068, 0.6098], ["Si", 0.3833, 0.094, 0.9137], ["O", 0.6703, 0.6814, 0.4916], ["O", 0.9484, 0.6909, 0.8628], ["O", 0.5491, 0.3514, 0.8187], ["O", 0.6744, 0.2137, 0.8719], ["O", 0.567, 0.4933, 0.5894], ["O", 0.3514, 0.0349, 0.8687], ["O", 0.3503, 0.9, 0.7849], ["O", 0.0614, 0.3621, 0.7363], ["O", 0.2483, 0.9575, 0.5603], ["Sm", 0.0885, 0.5935, 0.897], ["Sm", 0.173, 0.3096, 0.6259], ["O", 0.0451, 0.9871, 0.5061], ["O", 0.9637, 0.7256, 0.6463], ["Sm", 0.2674, 0.052, 0.7537], ["Sm", 0.7684, 0.9109, 0.7418], ["O", 0.4268, 0.225, 0.8976], ["O", 0.7116, 0.119, 0.639], ["O", 0.5602, 0.2061, 0.5746], ["O", 0.5106, 0.7319, 0.7358], ["O", 0.1962, 0.4997, 0.951], ["Si", 0.8851, 0.4244, 0.8291], ["Sm", 0.5924, 0.3897, 0.887], ["O", 0.8147, 0.5345, 0.8047], ["O", 0.4515, 0.3661, 0.6465], ["O", 0.1255, 0.7752, 0.8029], ["O", 0.806, 0.3008, 0.6001], ["O", 0.1834, 0.1923, 0.4906], ["O", 0.737, 0.0408, 0.9488], ["O", 0.7043, 0.5307, 0.9392], ["Sm", 0.9778, 0.6582, 0.789], ["O", 0.2936, 0.7828, 0.4918], ["O", 0.1301, 0.588, 0.7432], ["O", 0.2639, 0.4009, 0.7663], ["N", 0.7417, 0.8129, 0.8893], ["O", 0.3691, 0.3542, 0.4763], ["Sm", 0.0264, 0.9492, 0.7946], ["O", 0.9279, 0.8025, 0.7414], ["O", 0.7093, 0.5928, 0.724], ["O", 0.0806, 0.192, 0.5799], ["O", 0.575, 0.5792, 0.8563], ["Si", 0.7391, 0.8812, 0.841], ["Sm", 0.2615, 0.7458, 0.7486], ["O", 0.5616, 0.6422, 0.6657], ["N", 0.8621, 0.9726, 0.5976], ["O", 0.0196, 0.7149, 0.9471], ["O", 0.479, 0.0382, 0.9442], ["O", 0.3801, 0.3813, 0.9821], ["O", 0.4564, 0.8177, 0.8697], ["O", 0.8894, 0.883, 0.9783], ["Sm", 0.416, 0.4869, 0.8052], ["O", 0.3664, 0.668, 0.8044], ["O", 0.8626, 0.8535, 0.4779], ["O", 0.6058, 0.2952, 0.9534], ["O", 0.3877, 0.6682, 0.5801], ["Sm", 0.0207, 0.874, 0.6845], ["Sm", 0.6438, 0.2986, 0.6471], ["Sm", 0.74, 0.1362, 0.5635], ["Sm", 0.0993, 0.1211, 0.8883], ["O", 0.3576, 0.9965, 0.6879], ["O", 0.0084, 0.4786, 0.5043], ["Sm", 0.2577, 0.5952, 0.536], ["O", 0.3404, 0.8707, 0.9841], ["Sm", 0.9593, 0.6284, 0.5873], ["O", 0.987, 0.3057, 0.6561], ["O", 0.0142, 0.4226, 0.5871], ["O", 0.3916, 0.4613, 0.8798], ["N", 0.8451, 0.2266, 0.5087], ["Si", 0.2691, 0.0694, 0.6572], ["O", 0.1605, 0.975, 0.6416], ["O", 0.5796, 0.9834, 0.7318], ["O", 0.0933, 0.9333, 0.8751], ["O", 0.3171, 0.7262, 0.6725], ["O", 0.5479, 0.2054, 0.6995], ["O", 0.8791, 0.0573, 0.7637], ["O", 0.8142, 0.4187, 0.8747], ["Sm", 0.3932, 0.3227, 0.71], ["O", 0.3205, 0.1395, 0.616], ["O", 0.2588, 0.0996, 0.9433], ["Sm", 0.9328, 0.8542, 0.9022], ["Sm", 0.3993, 0.5534, 0.6389], ["O", 0.868, 0.9481, 0.8395], ["Sm", 0.9186, 0.2296, 0.7196], ["O", 0.2233, 0.1784, 0.6881], ["Si", 0.558, 0.1228, 0.7407], ["O", 0.4318, 0.1568, 0.7652], ["O", 0.6309, 0.985, 0.8442], ["Sm", 0.4258, 0.6485, 0.8972], ["N", 0.7594, 0.7202, 0.5863], ["Si", 0.1671, 0.455, 0.7296], ["Sm", 0.6951, 0.4081, 0.7618], ["O", 0.4638, 0.5289, 0.5109], ["Sm", 0.1047, 0.3029, 0.8046], ["O", 0.2374, 0.4428, 0.6839], ["Si", 0.7987, 0.0096, 0.6468], ["O", 0.8635, 0.3636, 0.9773], ["O", 0.0216, 0.478, 0.8345], ["O", 0.6521, 0.1667, 0.7762], ["O", 0.1363, 0.694, 0.5733], ["O", 0.4364, 0.0122, 0.5024], ["Sm", 0.8081, 0.1427, 0.8226], ["O", 0.2826, 0.4357, 0.5818], ["O", 0.6379, 0.1226, 0.4806], ["Sm", 0.4576, 0.367, 0.5622], ["N", 0.1338, 0.1103, 0.8027], ["Sm", 0.288, 0.3496, 0.9163], ["Sm", 0.244, 0.9754, 0.4955], ["Sm", 0.2607, 0.8524, 0.8501], ["Si", 0.5666, 0.6073, 0.7177], ["Sm", 0.774, 0.6667, 0.6602], ["O", 0.8982, 0.0331, 0.683], ["O", 0.7616, 0.3253, 0.7046], ["O", 0.4431, 0.8898, 0.6152], ["Sm", 0.059, 0.0116, 0.5778], ["N", 0.8838, 0.3088, 0.7953], ["O", 0.0108, 0.1918, 0.9541], ["O", 0.158, 0.611, 0.4664], ["N", 0.7209, 0.878, 0.6561], ["Sm", 0.5844, 0.6545, 0.5534], ["Sm", 0.5141, 0.8023, 0.8022], ["O", 0.148, 0.9098, 0.733], ["O", 0.1623, 0.2976, 0.872], ["Sm", 0.5189, 0.157, 0.8339]]}, "structure_after_r2scan": {"lattice_angstrom": [[11.361, 0.0, 0.0], [0.0, 11.361, 0.0], [0.0, 0.0, 31.504]], "sites_fractional": [["Ge", 0.9585, 0.9601, 0.4522], ["Ge", 0.2638, 0.2601, 0.4446], ["Ge", 0.0201, 0.5242, 0.4477], ["Ge", 0.2433, 0.731, 0.4367], ["Ge", 0.5225, 0.0329, 0.4533], ["Ge", 0.7556, 0.2243, 0.4568], ["Ge", 0.4691, 0.4776, 0.4545], ["Ge", 0.745, 0.7547, 0.4533], ["Ge", 0.1197, 0.373, 0.404], ["Ge", 0.3844, 0.1281, 0.4028], ["Ge", 0.1144, 0.8747, 0.4029], ["Ge", 0.384, 0.6133, 0.4006], ["Ge", 0.6312, 0.3708, 0.4147], ["Ge", 0.8684, 0.1138, 0.4054], ["Ge", 0.6201, 0.8775, 0.409], ["Ge", 0.8671, 0.6281, 0.4074], ["Ge", 0.9963, 0.2428, 0.3611], ["Ge", 0.2501, 0.0007, 0.3607], ["Ge", 0.9942, 0.7452, 0.3594], ["Ge", 0.2467, 0.4959, 0.3587], ["Ge", 0.5085, 0.2581, 0.3611], ["Ge", 0.7441, 0.9942, 0.36], ["Ge", 0.5036, 0.7519, 0.3605], ["Ge", 0.7466, 0.496, 0.3632], ["Ge", 0.125, 0.125, 0.3155], ["Ge", 0.375, 0.375, 0.3155], ["Ge", 0.125, 0.625, 0.3155], ["Ge", 0.375, 0.875, 0.3155], ["Ge", 0.625, 0.125, 0.3155], ["Ge", 0.875, 0.375, 0.3155], ["Ge", 0.625, 0.625, 0.3155], ["Ge", 0.875, 0.875, 0.3155], ["Ge", 0.0, 0.0, 0.2705], ["Ge", 0.25, 0.25, 0.2705], ["Ge", 0.0, 0.5, 0.2705], ["Ge", 0.25, 0.75, 0.2705], ["Ge", 0.5, 0.0, 0.2705], ["Ge", 0.75, 0.25, 0.2705], ["Ge", 0.5, 0.5, 0.2705], ["Ge", 0.75, 0.75, 0.2705], ["Ge", 0.125, 0.375, 0.2254], ["Ge", 0.375, 0.125, 0.2254], ["Ge", 0.125, 0.875, 0.2254], ["Ge", 0.375, 0.625, 0.2254], ["Ge", 0.625, 0.375, 0.2254], ["Ge", 0.875, 0.125, 0.2254], ["Ge", 0.625, 0.875, 0.2254], ["Ge", 0.875, 0.625, 0.2254], ["Ge", 0.0, 0.25, 0.1803], ["Ge", 0.25, 0.0, 0.1803], ["Ge", 0.0, 0.75, 0.1803], ["Ge", 0.25, 0.5, 0.1803], ["Ge", 0.5, 0.25, 0.1803], ["Ge", 0.75, 0.0, 0.1803], ["Ge", 0.5, 0.75, 0.1803], ["Ge", 0.75, 0.5, 0.1803], ["Ge", 0.125, 0.125, 0.1352], ["Ge", 0.375, 0.375, 0.1352], ["Ge", 0.125, 0.625, 0.1352], ["Ge", 0.375, 0.875, 0.1352], ["Ge", 0.625, 0.125, 0.1352], ["Ge", 0.875, 0.375, 0.1352], ["Ge", 0.625, 0.625, 0.1352], ["Ge", 0.875, 0.875, 0.1352], ["Ge", 0.0013, 0.0011, 0.0893], ["Ge", 0.2526, 0.2462, 0.0896], ["Ge", 0.9976, 0.503, 0.0913], ["Ge", 0.2442, 0.7564, 0.0902], ["Ge", 0.5016, 0.0035, 0.0895], ["Ge", 0.7507, 0.2504, 0.0899], ["Ge", 0.5017, 0.5026, 0.0919], ["Ge", 0.7473, 0.748, 0.089], ["Ge", 0.1238, 0.3779, 0.0486], ["Ge", 0.3884, 0.1342, 0.0419], ["Ge", 0.1263, 0.8825, 0.0414], ["Ge", 0.3753, 0.6304, 0.0496], ["Ge", 0.6338, 0.3881, 0.0473], ["Ge", 0.8791, 0.1286, 0.0442], ["Ge", 0.6248, 0.8786, 0.0439], ["Ge", 0.8723, 0.6199, 0.0441], ["Ge", 0.9896, 0.275, 0.0006], ["Ge", 0.2771, 0.9944, 0.999], ["Ge", 0.9862, 0.7571, 0.0022], ["Ge", 0.2672, 0.4896, 0.0077], ["Ge", 0.5016, 0.2869, 0.0008], ["Ge", 0.7745, 0.9818, 0.0006], ["Ge", 0.4718, 0.7716, 0.0043], ["Ge", 0.766, 0.4846, 0.9948], ["N", 0.7263, 0.7753, 0.801], ["O", 0.2009, 0.6596, 0.8819], ["Si", 0.89, 0.3709, 0.6172], ["Sm", 0.7183, 0.6115, 0.8774], ["O", 0.5151, 0.7206, 0.9547], ["Sm", 0.5409, 0.8955, 0.9137], ["Sm", 0.4405, 0.0214, 0.5725], ["O", 0.629, 0.9307, 0.5617], ["O", 0.9007, 0.1607, 0.8809], ["Sm", 0.4773, 0.8471, 0.6751], ["Sm", 0.0309, 0.2985, 0.5217], ["Sm", 0.7677, 0.2202, 0.9262], ["O", 0.8359, 0.4976, 0.6318], ["Si", 0.724, 0.8598, 0.5928], ["N", 0.4683, 0.4873, 0.7315], ["Sm", 0.2392, 0.7924, 0.6071], ["Si", 0.373, 0.0891, 0.9213], ["O", 0.6621, 0.6825, 0.4905], ["O", 0.9102, 0.6775, 0.8703], ["O", 0.5023, 0.3307, 0.8168], ["O", 0.6301, 0.1815, 0.8731], ["O", 0.5433, 0.4863, 0.5919], ["O", 0.3661, 0.0079, 0.8793], ["O", 0.3254, 0.8944, 0.7871], ["O", 0.0247, 0.3567, 0.7326], ["O", 0.2368, 0.9488, 0.5566], ["Sm", 0.0477, 0.5602, 0.8952], ["Sm", 0.1591, 0.3041, 0.6212], ["O", 0.0326, 0.9956, 0.4994], ["O", 0.9626, 0.7271, 0.6367], ["Sm", 0.2376, 0.0417, 0.7518], ["Sm", 0.7268, 0.8995, 0.7401], ["O", 0.386, 0.2189, 0.9004], ["O", 0.6617, 0.1121, 0.6315], ["O", 0.5379, 0.2072, 0.5666], ["O", 0.5268, 0.7358, 0.7373], ["O", 0.2154, 0.5237, 0.9562], ["Si", 0.8349, 0.41, 0.8285], ["Sm", 0.546, 0.3682, 0.8842], ["O", 0.7534, 0.5157, 0.8086], ["O", 0.3875, 0.3514, 0.6374], ["O", 0.0724, 0.761, 0.8013], ["O", 0.7837, 0.2938, 0.5968], ["O", 0.1914, 0.1873, 0.4861], ["O", 0.7401, 0.03, 0.9498], ["O", 0.7173, 0.5352, 0.9467], ["Sm", 0.9021, 0.6534, 0.7838], ["O", 0.288, 0.7751, 0.4874], ["O", 0.0783, 0.5842, 0.7376], ["O", 0.2214, 0.4041, 0.763], ["N", 0.706, 0.8074, 0.8917], ["O", 0.3679, 0.3581, 0.4699], ["Sm", 0.9981, 0.9452, 0.7997], ["O", 0.8646, 0.7674, 0.7217], ["O", 0.6937, 0.5703, 0.7253], ["O", 0.0597, 0.1807, 0.5755], ["O", 0.5284, 0.5772, 0.8559], ["Si", 0.7197, 0.8666, 0.8425], ["Sm", 0.2142, 0.7347, 0.7447], ["O", 0.5518, 0.64, 0.6662], ["N", 0.8354, 0.9733, 0.5968], ["O", 0.0073, 0.7, 0.9515], ["O", 0.4742, 0.0532, 0.9537], ["O", 0.3765, 0.3823, 0.9874], ["O", 0.4141, 0.7881, 0.875], ["O", 0.8846, 0.8741, 0.9852], ["Sm", 0.3653, 0.4769, 0.8085], ["O", 0.326, 0.6623, 0.7983], ["O", 0.8587, 0.8531, 0.4731], ["O", 0.5853, 0.2935, 0.9544], ["O", 0.345, 0.6354, 0.5802], ["Sm", 0.979, 0.8815, 0.678], ["Sm", 0.6127, 0.3069, 0.6387], ["Sm", 0.7224, 0.1358, 0.5556], ["Sm", 0.0853, 0.1223, 0.8857], ["O", 0.3261, 0.9809, 0.6834], ["O", 0.0122, 0.4979, 0.5026], ["Sm", 0.2207, 0.5841, 0.5273], ["O", 0.3504, 0.8609, 0.9841], ["Sm", 0.9302, 0.6219, 0.5778], ["O", 0.9656, 0.2956, 0.6514], ["O", 0.9901, 0.4146, 0.5824], ["O", 0.3581, 0.4433, 0.8837], ["N", 0.8419, 0.2381, 0.5027], ["Si", 0.241, 0.0606, 0.6542], ["O", 0.1318, 0.972, 0.638], ["O", 0.5517, 0.9908, 0.722], ["O", 0.0681, 0.9283, 0.8778], ["O", 0.2971, 0.7209, 0.674], ["O", 0.5245, 0.2214, 0.698], ["O", 0.8509, 0.0362, 0.7648], ["O", 0.7691, 0.3886, 0.8751], ["Sm", 0.3524, 0.3178, 0.7079], ["O", 0.2996, 0.1251, 0.6139], ["O", 0.2462, 0.0761, 0.9482], ["Sm", 0.9057, 0.8455, 0.9084], ["Sm", 0.3838, 0.5511, 0.6436], ["O", 0.8387, 0.948, 0.8469], ["Sm", 0.8859, 0.2225, 0.7146], ["O", 0.1964, 0.1682, 0.6859], ["Si", 0.5306, 0.1253, 0.7352], ["O", 0.4031, 0.1521, 0.7595], ["O", 0.5994, 0.9535, 0.8357], ["Sm", 0.3771, 0.6248, 0.9096], ["N", 0.7426, 0.7148, 0.584], ["Si", 0.1244, 0.4547, 0.7254], ["Sm", 0.6517, 0.3857, 0.758], ["O", 0.459, 0.5305, 0.507], ["Sm", 0.0655, 0.3075, 0.8033], ["O", 0.1989, 0.4449, 0.6809], ["Si", 0.7552, 0.0106, 0.6431], ["O", 0.8634, 0.3599, 0.9793], ["O", 0.9653, 0.4729, 0.833], ["O", 0.6238, 0.1587, 0.7726], ["O", 0.1062, 0.7035, 0.5614], ["O", 0.4336, 0.0082, 0.4981], ["Sm", 0.7746, 0.1325, 0.8232], ["O", 0.2298, 0.3997, 0.5602], ["O", 0.6379, 0.1214, 0.4754], ["Sm", 0.4261, 0.3663, 0.5562], ["N", 0.1168, 0.1096, 0.8091], ["Sm", 0.243, 0.337, 0.9266], ["Sm", 0.2358, 0.9732, 0.4907], ["Sm", 0.2292, 0.8306, 0.8487], ["Si", 0.5551, 0.6037, 0.7179], ["Sm", 0.7717, 0.6634, 0.663], ["O", 0.8444, 0.038, 0.6822], ["O", 0.7332, 0.3219, 0.6979], ["O", 0.4306, 0.8511, 0.6065], ["Sm", 0.0326, 0.9978, 0.5724], ["N", 0.846, 0.3, 0.7929], ["O", 0.0621, 0.239, 0.954], ["O", 0.1519, 0.6107, 0.4538], ["N", 0.6917, 0.8735, 0.6503], ["Sm", 0.5578, 0.6615, 0.5551], ["Sm", 0.4961, 0.7631, 0.8085], ["O", 0.1021, 0.9062, 0.7328], ["O", 0.1285, 0.3327, 0.8721], ["Sm", 0.4758, 0.1266, 0.8302]]}, "definitions": "The barrier for holes is the channel's valence edge less the insulator's, and that for electrons is the insulator's conduction edge less the channel's. By our own rule, the glass's valence edge passes over one filled level for every 20 anions, which in oxides usually puts it 0.2 to 0.7 eV under the highest, and with nitrogen can put it further. Its conduction edge passes over up to as many empty levels that are spread over fewer than ten atoms.", "run_times": ["r²SCAN and HSE06 on the channel's crystal in our DFT code (8 atoms): 44 s on 16 vCPUs (Intel Xeon).", "melt, quench and vibrations of the glass with PET-MAD, 6 runs (101 atoms): 2,390 to 2,556 s each on 4 vCPUs (AMD EPYC).", "r²SCAN relaxation of the glass in our DFT code, 6 runs (101 atoms): 159 to 736 s each on 16 vCPUs (AMD EPYC, Intel Xeon).", "levels of the glass in our DFT code, once with HSE06 and twice with dielectric-dependent PBE0, 6 runs (101 atoms): 459 to 633 s each on 16 vCPUs (AMD EPYC, Intel Xeon).", "melt and quench of the insulator on the channel with PET-MAD, 10 runs (227 atoms): 548 to 1,308 s each on 16 vCPUs (AMD EPYC, Intel Xeon).", "r²SCAN relaxation of the stack in our DFT code, 10 runs (227 atoms): 321 to 969 s each on 16 vCPUs (AMD EPYC, Intel Xeon)."]}